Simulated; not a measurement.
{"formula": "YCoIn5", "space_group": "P4/mmm", "property": "surface energy and work function", "of": {"face": "(1 0 0)", "terminations": ["YCoIn2, with 3 In at 2.27 Å beneath it as cut", "3 In, with YCoIn2 at 2.27 Å beneath it as cut"]}, "method": {"name": "r²SCAN on a slab", "program": "dft", "known_error": "In our r²SCAN tests, work functions were 0.2 eV too low on average and up to 0.7 (37 faces of 16 crystals), and five elements' mean surface energies within 21% of measurement; compounds' are untested."}, "notes": ["The slab has no spin, so any moment that Co would take up at the face is left out.", "The surface stress is rough: in our test on one face of a metal, it went from 0.8 to 1.9 N/m with the mesh and the thickness.", "The cut breaks 17.7 In–In (3.21 to 3.23 Å), 11.8 Y–In (3.21 to 3.23 Å) and 5.9 Co–In (2.69 Å) bonds per nm², for the two new faces together.", "The slab's two sides differ, so its energy and stress are their means, and any pair of numbers is in the order of the terminations.", "The slab is bare and stoichiometric. A learned potential (PET-OMat) chose its cut and starting positions, from which r²SCAN relaxed it, with its middle held. A reconstruction may have been missed, and no other thickness was tried.", "The remaining notes are on the crystal's structure and ground state.", "r²SCAN puts the magnetic metals Cr, Fe and Co too low in energy beside many of their compounds, so one that has been made can seem unstable, most of all where that element is among its competing phases."], "structure": {"cell": {"a": 4.545, "c": 7.454}, "sites": [["Y", "1a", 0, 0, 0], ["Co", "1b", 0, 0, 0.5], ["In", "1c", 0.5, 0.5, 0], ["In", "4i", 0, 0.5, 0.3078]], "relaxed_in": "r²SCAN", "starting_structure": "a calculated one from the Materials Project", "slab": {"atoms": 21, "thickness_A": 13.6, "surface_cell": {"a": 4.54, "b": 7.45, "gamma": 90.0}}}, "values": {"mean_surface_energy_J_per_m2": 0.97, "work_function_eV": [4.02, 4.4], "mean_tensile_surface_stress_averaged_over_directions_N_per_m": 1.8, "outer_atoms_move_out_from_slab_middle_A": [{"Y": -0.02, "Co": -0.15, "In": 0.21}, {"In": {"least": 0.06, "greatest": 0.22}}]}, "ground_state": {"method": "r²SCAN", "program": "dft", "energy_above_hull_meV_per_atom": 1, "magnetic_order": "none"}, "notes_on_the_results": {"notes": ["Another cut of this face gives 1.03 J/m²."]}, "run_times": {"this_property": ["The learned potential PET-OMat, first guess at the structure, which DFT may not use (7 atoms): 8 s on 4 vCPUs (Intel Xeon).", "The learned potential PET-OMat, screening and relaxations of candidate slabs, 3 runs (at most 112 atoms): from 40 s (1 face) to 3.7 min (13 faces) on 16 vCPUs (Intel Xeon), summing to 5.0 min.", "r²SCAN relaxation in a fixed cell, 4 runs (cell with vacuum): from 12 s (14 atoms, 64 k-points, 4 steps) to 82 s (42 atoms, 24 k-points, 5 steps) on 16 vCPUs (AMD EPYC), summing to 2.8 min.", "r²SCAN single point, 4 runs: from 26 s (14 atoms, 720 k-points) to 73 s (42 atoms, 48 k-points, cell with vacuum) on 16 vCPUs (AMD EPYC), summing to 3.1 min.", "r²SCAN single point, 4 runs: from 27 s (7 atoms, 1,296 k-points) to 45 s (14 atoms, 144 k-points, cell with vacuum) on 4 vCPUs (AMD EPYC), summing to 2.6 min.", "Together these used 3.1 vCPU-hours.", "These runs were for 4 cuts of its faces together."]}}